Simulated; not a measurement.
{"formula": "Pd4CuInP", "space_group": "P4/mmm", "property": "electric field gradients and quadrupole couplings", "method": {"name": "r²SCAN", "program": "our DFT code", "known_error": "In our tests on 74 crystals, 83 quadrupole couplings of various elements lay typically 10% from the measured ones, and within 25% four times in five, though small ones can be far off."}, "notes": ["The gradients are for atoms at rest. Vzz is the tensor's principal value of largest size. A coupling is the size of eQVzz/h, for the isotope's tabulated quadrupole moment Q (Stone, IAEA, INDC(NDS)-0833, 2021).", "Spin–orbit coupling is left out, which can move the gradients at and beside In. In our tests it moved some heavy elements' by next to nothing, and Bi's in Bi₂Se₃ by over half."], "caution": "Some of these results are doubtful; see the notes after them.", "structure": {"cell": {"a": 3.957, "c": 6.797}, "sites": [["Pd", "4i", 0, 0.5, 0.2917], ["Cu", "1a", 0, 0, 0], ["In", "1c", 0.5, 0.5, 0], ["P", "1b", 0, 0, 0.5]], "relaxed_in": "r²SCAN", "starting_structure": "a calculated one, made by putting other elements into a structure from the Materials Project or the Crystallography Open Database and relaxing it with the learned potential PET-OMat"}, "values": {"sites": {"Pd": {"Vzz_1e21_V_per_m2": null}, "Cu": {"Vzz_1e21_V_per_m2": -1.72, "asymmetry": 0.0, "Vzz_axis": "along c", "isotope": "63Cu", "quadrupole_coupling_size_MHz": 9.14, "highest_NQR_line_MHz": 4.57}, "In": {"Vzz_1e21_V_per_m2": -3.88, "asymmetry": 0.0, "isotope": "115In", "quadrupole_coupling_size_MHz": 72.5, "highest_NQR_line_MHz": 12.1}, "P": {"Vzz_1e21_V_per_m2": 1.39, "asymmetry": 0.0}}}, "ground_state": {"method": "r²SCAN", "program": "our DFT code", "energy_above_hull_meV_per_atom": 33, "magnetic_order": "none"}, "repeats": [{"of": "a calculation of field gradients", "report": ["Where the record gives no value, any figure that this repeat has for it isn't a value either.", "Electric field gradients at Cu, by VASP in r²SCAN, for the crystal at rest. Vzz is the tensor's principal value of largest size, in 10²¹ V/m², and η its asymmetry. C_Q is the size of eQVzz/h, for ⁶³Cu, which has spin 3/2 and Q = −220 mb. Every atom is held where it was in our DFT code's calculation of the field gradients.", "Cu: Vzz = −1.59 along c and η = 0, so ⁶³Cu has C_Q = 8.45 MHz and its NQR line at 4.23 MHz.", "Vzz at other sites: Pd −1.68, In −3.58, P +1.38. Vzz at Pd is unsure, since it's what is left of large parts that cancel, on which our codes have disagreed.", "Spin–orbit coupling is left out, which can move the gradients at and beside In.", "In our tests in r²SCAN, gradients of over 10²¹ V/m² differed between the two codes by 2.5% in the median, and by 14% or more at one site in ten.", "The number of sites follows from the structure, which the repeat holds, so it isn't checked."]}], "notes_on_the_results": {"notes": ["In 10²¹ V/m², Vzz comes out as −0.98 (asymmetry 0.12) at Pd. That isn't given as a value, since it's what is left of large parts that cancel, on which our codes have disagreed.", "By Löwdin's projections, Cu's d orbitals hold 9.78 electrons, and dxy + dx²−y² − (dxz + dyz)/2 − dz² is 0.00, with z along the axis of Vzz. These counts move charge from anions to cations, so they compare only between sites with like neighbours, and to about 0.03 electron. A positive imbalance makes Vzz more positive, but uneven p orbitals, which aren't counted, often outweigh it.", "At In and P, a coarser mesh of k-points may change the gradient by up to a quarter, or by 0.04 × 10²¹ V/m² where it is small."]}, "run_times": {"this_property": ["Our DFT code, r²SCAN single point with electric field gradients (7 atoms, 3,600 k-points): 9 s on 16 vCPUs (AMD EPYC).", "Our DFT code, r²SCAN single point with electric field gradients (7 atoms, 1,728 k-points): 27 s on 4 vCPUs (AMD EPYC).", "Our DFT code, r²SCAN single point (7 atoms, 810 k-points): 20 s on 4 vCPUs (AMD EPYC).", "Together these used 5.5 vCPU-minutes."]}}